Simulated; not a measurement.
{"formula": "Bi5Fe2O12", "space_group": "C2/m", "property": "vacancy", "of": {"defect": "O vacancy", "charge": 0}, "method": {"name": "r²SCAN+U (U = 2.5 eV on Fe) supercell, relaxed in a fixed cell", "program": "dft"}, "notes": ["Only the neutral defect was calculated, though in a crystal with a gap a charged one may cost less.", "An element's sites are numbered in the order in which the structure lists them.", "The values leave out spin–orbit coupling.", "The remaining notes are on the crystal's structure and ground state.", "In our tests on oxides, the gap in r²SCAN with a U missed measured ones by 0.5 eV on average, and was about as often too wide as too narrow.", "r²SCAN+U can choose the wrong magnetic order, or give one to a crystal that really has none."], "caution": "The crystal's structure or ground state is in some doubt; see the notes after the results.", "structure": {"cell": {"a": 12.534, "b": 6.088, "c": 7.127, "beta": 107.97}, "sites": [["Bi", "2a", 0, 0, 0], ["Bi", "4i", 0.3167, 0, 0.6625], ["Bi", "4i", 0.3122, 0, 0.1509], ["Fe", "4h", 0, 0.2348, 0.5], ["O", "4i", -0.0008, 0, 0.3053], ["O", "4i", 0.5008, 0, 0.6868], ["O", "8j", 0.1326, 0.2349, 0.0722], ["O", "8j", 0.1665, 0.2698, 0.5896]], "relaxed_in": "r²SCAN+U (U = 2.5 eV on Fe)", "starting_structure": "a calculated one from the Alexandria database"}, "values": {"formation_energy_with_its_atom_put_in_its_element_eV": null, "element_as": null, "change_of_net_moment_muB": null}, "ground_state": {"method": "r²SCAN+U", "program": "dft", "energy_above_hull_meV_per_atom": 56, "magnetic_order": "antiferromagnetic"}, "notes_on_the_results": {"notes": ["Its energy isn't settled. The crystal itself has a lower form, into which the defect lets it relax. With the atom put back, the supercell of 152 atoms relaxes to 2 meV per atom under the crystal, or 0.35 eV in all. There O has moved furthest, by 0.57 Å, and to within 0.1 Å the space group is P1. In a supercell of 152 atoms that repeats every 12.5 Å, the calculation gave 0.33 eV for the vacancy on O3, against O₂'s fitted energy. The vacancy is set against the supercell relaxed without it, which lies 0.35 eV under the undistorted crystal. A lone vacancy's energy in this crystal may be very different, so nothing here counts as a value. A learned potential (PET-OMat) gave DFT its first guess.", "The remaining notes are on the crystal's structure and ground state.", "In its magnetic order, a distortion shifts atoms by up to 0.06 Å, which is averaged out in the structure that is given.", "The ground state's band edges weren't searched for again with spin–orbit coupling, so its gap with that may be too wide."]}, "run_times": {"this_property": ["Choice of a supercell: 2 s on 16 vCPUs (AMD EPYC).", "The learned potential PET-OMat, relaxations of a supercell with a vacancy (151 atoms, 8 defect positions): 2.4 min on 16 vCPUs (Intel Xeon).", "r²SCAN+U relaxation in a fixed cell, 29 runs (6 k-points, spin-polarised): from 7.5 min (151 atoms, 8 steps) to 24 min (151 atoms, 14 steps) on 16 vCPUs (AMD EPYC), summing to 5.9 h.", "r²SCAN+U single point, 4 runs (spin-polarised): from 54 s (76 atoms, 12 k-points) to 16 min (151 atoms, 3×3×3 k-mesh) on 16 vCPUs (AMD EPYC), summing to 32 min.", "Together these used 104 vCPU-hours.", "Its runs, timed or not, include those on the perfect crystal, but not any shared ones behind its element's energy."]}}